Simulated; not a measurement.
{"property": "binding energies and charge levels of a defect pair", "host": "zinc-blende BAs", "formula": "BAs", "space_group": "F-43m", "defect": "C on a site of As next to Si on a site of As", "symbol": "C_As–Si_As", "method": "The defects' values and the gaps are calculated by DFT, and not measured. The main ones are the hybrid HSE06's, with r²SCAN's beside them where those were obtained. The program is the DFT code, a plane-wave PAW code, at 420 eV, with one mean-value k-point in each supercell. In every functional the cell is held at r²SCAN's lattice, and the host's sites and the distances between them are r²SCAN's. At each charge r²SCAN relaxed many starts in the small cell (sites, bonds made or broken, spins and random moves), and the best of those in the main cell. HSE06 then relaxed the best few at the charges that might be stable, with further starts where a carrier might settle on one atom. In the main cell the lowest states' energies add r²SCAN's change from that k-point to a 2×2×2 mesh. Charged cells have Kumagai and Oba's correction (Phys. Rev. B 89, 195205), by our own code, with the static permittivity. Band edges are the perfect crystal's in the same functional, a hybrid's from a coarse mesh plus r²SCAN's change to a fine one, and they aren't shifted to the measured gap. As a check of the size, r²SCAN's lowest structures were relaxed again in the large cell. There is no spin–orbit coupling, dispersion term or vibrational energy. Each run's spin is collinear and fixed. Open shells with no net spin were tried only on dangling bonds in a covalent crystal, or where some moments had turned over by themselves. Holes on separate anions were mostly tried only with parallel spins, so their net spin is undecided.", "known_error": "Against 60 measured levels of pairs, most of them in Si and none a deep one in an oxide, this method's HSE06 missed by 0.09 eV on average and by at most 0.42, so close levels or spins may be in the wrong order, and 14 of the 60 came out metastable or at or beyond a band's edge. Against 18 measured binding energies HSE06 missed by 0.21 eV on average and by at most 0.74, nearly always binding too strongly. Other functionals' values weren't checked against measurements. Levels in wide-gap oxides and nitrides are probably less sure, since they move with the share of exact exchange. The large cell moved about 95% of r²SCAN's levels and bindings by 0.09 eV or less, though it tends to move a layered host's further. Searching 61 defects again, with three times the random moves, found a lower state in HSE06 for 5 of them, by 0.2 to 0.5 eV, and at 7 of 183 stable charges.", "definitions": "The two parts are nearest neighbours of their kinds of site, and an interstitial lies beside its partner or on an atom beside it. A binding energy is the separate parts' energy less the pair's, so it's positive where they attract. At a fixed charge the parts share it in the cheapest way that their counted states allow, which may leave a hole (h⁺) or an electron (e⁻) to the crystal. At a given Fermi level each has its own stable charge, and electrons come and go at that level. A neutral defect is the lowest of its neutral state and its charged ones with their carriers given to the crystal, at the band's edge or self-trapped. Each charge has the lowest sites, shape and spin that were found for it, so a level may join states on unlike sites. Levels are thermodynamic. Stable charges, structures and unlabelled values are HSE06's. A level at or just beyond an edge is of a localised state, and may lie inside the real gap, above all where HSE06's is too narrow. Another functional's values are for the same charges, from its own valence band, and may lie outside its own gap. They're left out where no such state was obtained in it, or its lowest isn't counted. A state isn't counted if a carrier has over 30% of its weight spread on the far half of the atoms, so shallow, hydrogen-like levels are missing, and such a donor or acceptor shows as charged across the gap. Nor is one in which the host breaks down at an extreme charge, by joining its anions with more holes than the parts bring or by further atoms leaving their sites, though most that have a milder charge's shape do count, as do most pairs with v_O at +2. Such states weren't searched in full. A state's energy is its cell's less the perfect cell's, with its electrons exchanged at the valence band's top and no reservoir for its atoms. Its nearest atoms are in Å from its middle. An atom's moment is the spin in its share of the cell, which can be a neighbour's dangling bond's. A small v is a vacancy.", "notes_with_values_in_HSE06_unless_they_name_another_method": [], "band_gap_eV": {"HSE06": 1.83, "r2SCAN": 1.38}, "binding_energies": {"at_fixed_charge": [{"reaction": "C_As(-1) + Si_As(-1) → C_As–Si_As(-2)", "binding_eV": {"HSE06": -0.5, "r2SCAN": -0.49, "r2SCAN_in_the_large_cell": -0.49}}], "by_fermi_level_in_HSE06": [{"fermi_level": "the valence band's top", "reaction": "C_As(-1) + Si_As(-1) → C_As–Si_As(-2)", "binding_eV": {"HSE06": -0.5}}, {"fermi_level": "mid-gap", "reaction": "C_As(-1) + Si_As(-1) → C_As–Si_As(-2)", "binding_eV": {"HSE06": -0.5}}, {"fermi_level": "the conduction band's bottom", "reaction": "C_As(-1) + Si_As(-1) → C_As–Si_As(-2)", "binding_eV": {"HSE06": -0.5}}], "between_neutral_defects_in_HSE06": {"binding_eV": {"HSE06": -0.5}, "with_their_carriers_in_the_crystal": ["C_As–Si_As(-2)", "C_As(-1)", "Si_As(-1)"]}, "further_apart_in_r2SCAN": {"charge": -2, "about": "Some pairings beyond nearest neighbours, on the nearest pair's kinds of site, each relaxed once at its spin, with no search. A negative energy means that it's bound more strongly.", "pairings": [{"sites_apart_Å": 4.78, "energy_above_the_nearest_pair_eV": {"r2SCAN": -0.17}}]}}, "stable_charges_in_HSE06": [-2], "charge_transition_levels": [], "parts_alone": {"C_As": {"stable_charges_in_HSE06": [-1], "charge_transition_levels": []}, "Si_As": {"stable_charges_in_HSE06": [-1], "charge_transition_levels": []}}, "states": [{"method": "HSE06, with r²SCAN's change to the finer mesh in its energy", "charge": -2, "stable_for_fermi_levels_eV": [0.0, 1.83], "net_spin_μB": 0, "structure": "One C lies on a 4-fold site of As, with 4 B at 1.71 to 1.74 Å. One Si lies on a 4-fold site of As, with 4 B at 2.03 to 2.09 Å. Those two atoms are 3.31 Å apart.", "energy_eV": {"HSE06": 8831.581}, "of_which_Kumagai_Oba_correction_eV": 0.792, "nearest_atoms": ["C 0.00 1.17 1.17", "Si 0.00 -1.17 -1.17", "B -0.99 2.16 2.15", "B 0.99 0.17 2.15", "B 0.99 2.15 0.17", "B -0.95 0.14 0.14", "B 1.18 -2.40 -0.06", "B 1.18 -0.06 -2.40", "B -1.18 -2.37 -2.37"]}], "search": {"charges_tried": [-4, -3, -2, -1, 0], "r2SCAN_relaxations_in_the_small_cell": 243, "r2SCAN_relaxations_in_the_main_cell": 15, "HSE06_relaxations": 1}, "host_crystal": {"lattice": "relaxed in r²SCAN", "primitive_cell_Å": ["2.3919 -2.3919 0.0000", "-2.3919 0.0000 -2.3919", "2.3919 2.3919 0.0000"], "atoms_Å": ["B 0.0000 0.0000 0.0000", "As 1.1960 -1.1960 -1.1960"], "static_permittivity_in_r2SCAN_xx_yy_zz": [9.4, 9.4, 9.4], "supercells": {"small": {"atoms": 64, "nearest_image_Å": 9.6}, "main": {"atoms": 216, "nearest_image_Å": 14.4, "matrix": [[-3, 0, 3], [-3, 0, -3], [-3, -6, -3]], "k_point": [0.23, -0.23, -0.25]}, "large": {"atoms": 512, "nearest_image_Å": 19.1}}}, "run_times": ["search of many r²SCAN relaxations, four at a time, in the small cell, 9 runs (64 atoms): 285 to 1,318 s each on 16 vCPUs (AMD EPYC).", "r²SCAN relaxation, in the main cell, 17 runs: 4 to 9 s each on one H100.", "HSE06 band edges, in the primitive cell (2 atoms): 8 s on 32 vCPUs (AMD EPYC).", "r²SCAN band edges, in the primitive cell, 2 runs (2 atoms): 6 to 22 s each on 32 vCPUs (AMD EPYC).", "HSE06 relaxation, in the main cell, 2 runs: 8 to 10 s each on one H100.", "r²SCAN single point, in the main cell on 2×2×2 k-points, 8 runs: 6 to 11 s each on one H100.", "r²SCAN single point, in the main cell: 4 s on one H100.", "r²SCAN relaxation, in the large cell, 2 runs: 9 to 11 s each on one H100."]}